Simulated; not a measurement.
{"material": "amorphous Ge₀.₇Si₀.₃O₂ on monolayer WSe₂", "family": "amorphous insulators on monolayer channels", "design": {"channel": "WSe2", "host": "Ge", "guest": "Si", "share": 0.3, "nitrogen": 0}, "what": "one periodic stack of amorphous Ge₀.₇Si₀.₃O₂ and monolayer WSe₂, with two interfaces", "formula": "W12Ge32H8O96Se24Si14", "method": "A stack is periodic, with one perfect trigonal prismatic sheet of 12 formula units between the two faces of a film of the insulator. The film was melted and quenched alone by the learned potential PET-MAD, with every mass set to 25 u, and four hydrogens on each face, which extra anions balance (two H₂O in an oxide). Restraints kept it within 21 Å, the anions apart, and each hydrogen on an anion near its face. That potential, with D3's dispersion, laid the sheet on the film and set the stack's height. Then r²SCAN+rVV10 relaxed its atoms for up to about eight steps at Γ, and r²SCAN at one other k-point lined up the sheet and the film's middle by the potentials at their atoms. The insulator's edges are medians over 6 cells of the glass alone, which PET-MAD quenched and r²SCAN relaxed. They are from PBE0 with 1/ε∞ of exact exchange, in one snapshot of PET-MAD's zero-point and 300 K vibrations. The sheet is cut from the 2H crystal, as r²SCAN+rVV10 relaxes that. Its edges are the free sheet's in HSE06, each moved as spin–orbit coupling moves r²SCAN's. The code is our DFT code, but for the crystal, the spin–orbit shifts and the glass's ε∞, which are VASP's.", "check_against_measurements": {"summary": "This method failed its check, against 20 barriers for holes by photoemission on MoS₂ and WS₂ of one or more layers. A change of insulator was 1.31 eV off (root mean square), where 0.5 was allowed and predicting no change gives 1.28. The values were 1.0 eV off, and the worst, one each of TiO₂ and ZnO, 2.5 eV. Three changes of channel on silica were 0.95 eV off, against 0.57. Six conduction edges by internal photoemission were from 0.4 eV too low to 1.4 eV too high. These figures are from before hydrogen was tethered to the anions in the melt. The channel's gap, which the barrier for electrons subtracts, is unchecked, as are the density, the permittivity and the bonds.", "properties": {}}, "caveats": ["The barriers rest on the dipoles of the film's faces, which the potential and the assumed amount of hydrogen set, and the standard errors leave that out. The potential feels no long-range field, and nothing keeps a film unpolarised. So a stack's barriers are for the film's middle, between faces whose own can differ by 2 eV. An insulator that is grown on a sheet may meet it quite differently, and its screening of the sheet's gap isn't included.", "A stack has a gap if r²SCAN gives it over 0.3 eV at its one k-point. The others are averaged in, and the mean is unsound if they are the majority.", "By our own rule, a cell is partly crystallised if its cations' strongest Bragg peak is over half a perfect crystal's. Glassy ones have 0.15 to 0.4 of it, and some lie between.", "The hybrid's gaps of these glasses can miss those of real films by about 2 eV either way. Silica's is 9.9 eV against a measured 8.9 (Afanas'ev and Stesmans, 2000).", "The quick quench leaves defects in some films, such as molecules of water, or silicon with under four anions."], "this_stack": {"electron_barrier_ev": -0.296, "hole_barrier_ev": 5.982, "r2scan_gap_at_one_k_point_ev": 0.568}, "mean_of_all_stacks": {"electron_barrier_ev": 0.684, "hole_barrier_ev": 4.999, "percent_with_a_gap": 81.25}, "partly_crystallised": false, "strongest_bragg_peak_of_the_cations": 0.207, "closest_pair_across_without_hydrogen": {"atoms": "Se–O", "angstrom": 2.92}, "hydrogens_on_no_anion": 0, "oxygens_with_two_or_more_hydrogens": 1, "silicons_with_under_four_anions": 0, "quench_ps": 14.4, "structure_from_learned_potential": {"lattice_angstrom": [[11.424, 0.0, 0.0], [-5.712, 9.894, 0.0], [0.0, 0.0, 27.811]], "sites_fractional": [["W", 0.1598, 0.6671, 0.0612], ["Se", 0.8272, 0.3344, 0.0018], ["Se", 0.8247, 0.3329, 0.1217], ["W", 0.3252, 0.0001, 0.0605], ["Se", 0.9919, 0.6669, 0.002], ["Se", 0.9932, 0.6664, 0.1214], ["W", 0.1596, 0.1681, 0.0618], ["Se", 0.826, 0.8325, 0.0032], ["Se", 0.8259, 0.834, 0.1221], ["W", 0.3263, 0.5012, 0.0617], ["Se", 0.9931, 0.1697, 0.0029], ["Se", 0.9932, 0.1676, 0.1217], ["W", 0.4932, 0.8341, 0.0607], ["Se", 0.1593, 0.4998, 0.0018], ["Se", 0.1603, 0.5021, 0.1217], ["W", 0.4928, 0.3345, 0.061], ["Se", 0.1567, 0.9998, 0.002], ["Se", 0.1605, 0.0012, 0.1213], ["W", 0.6592, 0.6667, 0.0622], ["Se", 0.3256, 0.3345, 0.0017], ["Se", 0.3268, 0.3344, 0.1213], ["W", 0.8267, 0.0006, 0.0618], ["Se", 0.4936, 0.6665, 0.0017], ["Se", 0.4925, 0.6685, 0.1214], ["W", 0.6602, 0.1673, 0.061], ["Se", 0.3261, 0.8334, 0.0008], ["Se", 0.3268, 0.8349, 0.12], ["W", 0.8254, 0.4994, 0.0619], ["Se", 0.4932, 0.1677, 0.0011], ["Se", 0.4918, 0.1659, 0.1197], ["W", 0.9924, 0.8334, 0.0623], ["Se", 0.6601, 0.5012, 0.0019], ["Se", 0.6588, 0.4996, 0.1215], ["W", 0.993, 0.3352, 0.0623], ["Se", 0.6616, 0.0008, 0.0013], ["Se", 0.6589, 0.0001, 0.1207], ["O", 0.0909, 0.9086, 0.5264], ["O", 0.5978, 0.1994, 0.5414], ["Si", 0.8679, 0.2833, 0.4292], ["Si", 0.9601, 0.134, 0.4969], ["O", 0.6186, 0.8292, 0.5095], ["Ge", 0.9091, 0.7546, 0.7766], ["O", 0.689, 0.5825, 0.8853], ["Ge", 0.9373, 0.2239, 0.2736], ["O", 0.9471, 0.1369, 0.3242], ["O", 0.2712, 0.4767, 0.6951], ["O", 0.2121, 0.1367, 0.7904], ["Si", 0.3677, 0.0629, 0.4212], ["O", 0.8665, 0.8772, 0.2785], ["Ge", 0.2862, 0.6057, 0.734], ["O", 0.3476, 0.0849, 0.2664], ["O", 0.97, 0.3743, 0.8979], ["O", 0.0169, 0.9723, 0.6144], ["Si", 0.8627, 0.9135, 0.6324], ["O", 0.4934, 0.6371, 0.8432], ["Si", 0.1965, 0.4771, 0.2822], ["Ge", 0.6535, 0.6472, 0.6487], ["O", 0.059, 0.3492, 0.6234], ["Ge", 0.6523, 0.711, 0.8693], ["O", 0.1849, 0.8727, 0.6239], ["Ge", 0.2469, 0.7618, 0.287], ["O", 0.1617, 0.6516, 0.5796], ["O", 0.7365, 0.6202, 0.7842], ["O", 0.6417, 0.4394, 0.4912], ["O", 0.79, 0.8315, 0.8336], ["O", 0.1293, 0.4256, 0.5191], ["O", 0.6769, 0.6287, 0.2313], ["Ge", 0.7383, 0.7245, 0.3826], ["O", 0.5824, 0.7475, 0.6565], ["O", 0.7409, 0.205, 0.3928], ["O", 0.864, 0.894, 0.3799], ["O", 0.308, 0.7993, 0.2285], ["O", 0.3471, 0.542, 0.2594], ["O", 0.3881, 0.8333, 0.3262], ["Ge", 0.7384, 0.1089, 0.8082], ["O", 0.7356, 0.3933, 0.8409], ["O", 0.357, 0.916, 0.4269], ["Ge", 0.0074, 0.3508, 0.5646], ["O", 0.5889, 0.2222, 0.3108], ["O", 0.9768, 0.5498, 0.6518], ["O", 0.9511, 0.6809, 0.7287], ["O", 0.0913, 0.345, 0.2499], ["O", 0.9444, 0.684, 0.58], ["Ge", 0.3705, 0.8039, 0.3883], ["O", 0.951, 0.0054, 0.9219], ["O", 0.4823, 0.3491, 0.6007], ["O", 0.4109, 0.278, 0.7047], ["O", 0.8597, 0.3093, 0.2984], ["O", 0.1548, 0.8368, 0.3083], ["O", 0.8239, 0.1055, 0.2313], ["O", 0.4661, 0.2451, 0.8388], ["O", 0.9747, 0.9213, 0.7565], ["O", 0.3118, 0.3773, 0.8491], ["Si", 0.5275, 0.4118, 0.7318], ["Ge", 0.055, 0.8584, 0.5869], ["O", 0.2211, 0.2343, 0.6389], ["O", 0.6077, 0.8278, 0.2477], ["Ge", 0.6328, 0.2802, 0.4859], ["O", 0.5248, 0.8181, 0.4067], ["Si", 0.603, 0.2804, 0.81], ["O", 0.8231, 0.7662, 0.6549], ["O", 0.8802, 0.268, 0.7975], ["O", 0.9225, 0.4418, 0.5663], ["O", 0.5606, 0.2974, 0.2265], ["O", 0.3605, 0.0854, 0.3641], ["Si", 0.9478, 0.2874, 0.7447], ["O", 0.2349, 0.0563, 0.4445], ["Ge", 0.19, 0.0702, 0.503], ["Si", 0.3882, 0.5059, 0.8127], ["Si", 0.5017, 0.8162, 0.6777], ["O", 0.8037, 0.631, 0.4123], ["Si", 0.7527, 0.0502, 0.7031], ["O", 0.9713, 0.095, 0.8354], ["O", 0.2421, 0.4156, 0.4316], ["Ge", 0.8333, 0.9701, 0.8749], ["Ge", 0.2193, 0.3873, 0.642], ["O", 0.8297, 0.2139, 0.7036], ["O", 0.3361, 0.1538, 0.5372], ["Si", 0.0014, 0.5844, 0.5956], ["O", 0.9917, 0.4117, 0.403], ["Ge", 0.2861, 0.8108, 0.6002], ["O", 0.6124, 0.6596, 0.4342], ["O", 0.9256, 0.1882, 0.4482], ["O", 0.2007, 0.6932, 0.7207], ["Ge", 0.1631, 0.4736, 0.392], ["O", 0.6112, 0.5199, 0.6898], ["O", 0.1456, 0.5874, 0.2849], ["O", 0.0386, 0.2115, 0.7434], ["O", 0.3898, 0.93, 0.5567], ["Ge", 0.0398, 0.0856, 0.7814], ["O", 0.6041, 0.1408, 0.8038], ["Ge", 0.028, 0.5928, 0.7107], ["Ge", 0.7804, 0.5638, 0.8381], ["O", 0.6184, 0.607, 0.5871], ["O", 0.2323, 0.1339, 0.895], ["Ge", 0.3041, 0.2225, 0.8411], ["Ge", 0.4371, 0.1003, 0.567], ["O", 0.225, 0.6476, 0.3945], ["Ge", 0.4596, 0.4719, 0.5729], ["O", 0.0236, 0.4478, 0.7355], ["Ge", 0.2459, 0.0129, 0.3174], ["O", 0.4135, 0.11, 0.6292], ["O", 0.9125, 0.1853, 0.5437], ["O", 0.4577, 0.4651, 0.7699], ["O", 0.5077, 0.1839, 0.4436], ["O", 0.6018, 0.9785, 0.6809], ["O", 0.6873, 0.8319, 0.9132], ["Ge", 0.3753, 0.2362, 0.6451], ["O", 0.9519, 0.6955, 0.8313], ["Ge", 0.696, 0.7508, 0.2723], ["O", 0.7774, 0.8894, 0.5826], ["O", 0.5478, 0.0535, 0.2347], ["Ge", 0.5228, 0.7422, 0.4609], ["O", 0.6704, 0.0283, 0.3173], ["O", 0.3608, 0.6524, 0.4832], ["O", 0.1216, 0.0538, 0.3264], ["Si", 0.764, 0.8511, 0.5269], ["Ge", 0.6597, 0.9991, 0.2554], ["Ge", 0.28, 0.4749, 0.491], ["O", 0.2755, 0.5381, 0.7909], ["O", 0.1945, 0.424, 0.3364], ["O", 0.4142, 0.4532, 0.5116], ["O", 0.877, 0.9719, 0.4949], ["Ge", 0.9485, 0.9858, 0.3272], ["O", 0.6127, 0.3538, 0.7592], ["Ge", 0.7175, 0.5992, 0.4684], ["O", 0.3793, 0.7834, 0.6418], ["O", 0.7989, 0.3241, 0.4722], ["O", 0.8434, 0.0071, 0.6705], ["O", 0.7815, 0.7215, 0.512], ["O", 0.7388, 0.0061, 0.7601], ["Si", 0.5113, 0.1646, 0.26], ["O", 0.3335, 0.4961, 0.5982], ["O", 0.1188, 0.1748, 0.5004], ["O", 0.6443, 0.6715, 0.33], ["Ge", 0.7174, 0.1965, 0.332], ["O", 0.4485, 0.7472, 0.7298], ["O", 0.731, 0.0462, 0.865], ["H", 0.3752, 0.6157, 0.237], ["H", 0.5343, 0.28, 0.193], ["H", 0.3824, 0.8915, 0.2254], ["H", 0.6325, 0.5376, 0.244], ["H", 0.2452, 0.0571, 0.8978], ["H", 0.8973, 0.3692, 0.8786], ["H", 0.0153, 0.3452, 0.8758], ["H", 0.0408, 0.0638, 0.9089]]}, "structure_after_r2scan": {"lattice_angstrom": [[11.424, 0.0, 0.0], [-5.712, 9.894, 0.0], [0.0, 0.0, 27.811]], "sites_fractional": [["W", 0.1653, 0.6639, 0.0654], ["Se", 0.8327, 0.3311, 0.0061], ["Se", 0.8311, 0.3304, 0.1266], ["W", 0.331, 0.9973, 0.0646], ["Se", 0.9976, 0.6638, 0.0059], ["Se", 0.9995, 0.6638, 0.1261], ["W", 0.1654, 0.1644, 0.0659], ["Se", 0.8315, 0.8296, 0.0068], ["Se", 0.8318, 0.8305, 0.1267], ["W", 0.3317, 0.4975, 0.0659], ["Se", 0.9987, 0.1666, 0.0068], ["Se", 0.9998, 0.1646, 0.1264], ["W", 0.4994, 0.8307, 0.0647], ["Se", 0.1646, 0.4964, 0.0057], ["Se", 0.1665, 0.4994, 0.1263], ["W", 0.4986, 0.3314, 0.0653], ["Se", 0.1626, 0.9966, 0.0056], ["Se", 0.1662, 0.9975, 0.1258], ["W", 0.6651, 0.6638, 0.0664], ["Se", 0.3314, 0.331, 0.0055], ["Se", 0.3323, 0.3311, 0.1259], ["W", 0.8328, 0.9975, 0.0663], ["Se", 0.4991, 0.6628, 0.0055], ["Se", 0.4977, 0.6646, 0.1258], ["W", 0.6661, 0.1641, 0.0658], ["Se", 0.3318, 0.8301, 0.0047], ["Se", 0.3333, 0.832, 0.1237], ["W", 0.8319, 0.4969, 0.0662], ["Se", 0.4998, 0.165, 0.0052], ["Se", 0.497, 0.1627, 0.1243], ["W", 0.9981, 0.8302, 0.0664], ["Se", 0.6662, 0.4983, 0.0058], ["Se", 0.665, 0.4967, 0.1259], ["W", 0.9989, 0.3319, 0.0668], ["Se", 0.6678, 0.9984, 0.0054], ["Se", 0.664, 0.9959, 0.1255], ["O", 0.0839, 0.9108, 0.5268], ["O", 0.5981, 0.2034, 0.5378], ["Si", 0.8665, 0.2834, 0.4266], ["Si", 0.9591, 0.1379, 0.4969], ["O", 0.6197, 0.8328, 0.5093], ["Ge", 0.905, 0.7577, 0.777], ["O", 0.6897, 0.5751, 0.8825], ["Ge", 0.9316, 0.2289, 0.2706], ["O", 0.9435, 0.1432, 0.3217], ["O", 0.2699, 0.4761, 0.6948], ["O", 0.2142, 0.1415, 0.788], ["Si", 0.3601, 0.0668, 0.4199], ["O", 0.8565, 0.8766, 0.2766], ["Ge", 0.2878, 0.6034, 0.7355], ["O", 0.3403, 0.0822, 0.2662], ["O", 0.9748, 0.3739, 0.8988], ["O", 0.0178, 0.9728, 0.617], ["Si", 0.8615, 0.9139, 0.6323], ["O", 0.5011, 0.6383, 0.8406], ["Si", 0.194, 0.4817, 0.2818], ["Ge", 0.6474, 0.6482, 0.6469], ["O", 0.0588, 0.3447, 0.623], ["Ge", 0.659, 0.7078, 0.8677], ["O", 0.1933, 0.8843, 0.6213], ["Ge", 0.241, 0.7635, 0.2874], ["O", 0.1649, 0.6605, 0.5758], ["O", 0.7352, 0.6156, 0.7818], ["O", 0.6394, 0.443, 0.4878], ["O", 0.7995, 0.8284, 0.8318], ["O", 0.1255, 0.4276, 0.5188], ["O", 0.6632, 0.6251, 0.23], ["Ge", 0.7287, 0.7297, 0.3795], ["O", 0.5744, 0.7484, 0.65], ["O", 0.7404, 0.1943, 0.3911], ["O", 0.8543, 0.8992, 0.3778], ["O", 0.2945, 0.7998, 0.2285], ["O", 0.3443, 0.5498, 0.2593], ["O", 0.3837, 0.8333, 0.3264], ["Ge", 0.7413, 0.1059, 0.8076], ["O", 0.7374, 0.388, 0.8371], ["O", 0.3503, 0.9206, 0.4257], ["Ge", 0.0065, 0.3521, 0.565], ["O", 0.5768, 0.208, 0.3131], ["O", 0.0019, 0.5648, 0.6524], ["O", 0.9539, 0.6876, 0.7278], ["O", 0.0874, 0.3519, 0.2496], ["O", 0.9454, 0.6873, 0.5821], ["Ge", 0.365, 0.807, 0.3882], ["O", 0.9569, 0.0043, 0.9207], ["O", 0.484, 0.3502, 0.599], ["O", 0.4108, 0.2774, 0.7036], ["O", 0.849, 0.3077, 0.2971], ["O", 0.1499, 0.8365, 0.3115], ["O", 0.8223, 0.1114, 0.2279], ["O", 0.4672, 0.2412, 0.8339], ["O", 0.9764, 0.9233, 0.7543], ["O", 0.3192, 0.3763, 0.8495], ["Si", 0.5288, 0.4114, 0.7307], ["Ge", 0.0556, 0.8618, 0.5876], ["O", 0.2247, 0.2346, 0.6368], ["O", 0.6025, 0.83, 0.2422], ["Ge", 0.6303, 0.2838, 0.4823], ["O", 0.5197, 0.825, 0.4085], ["Si", 0.6048, 0.2763, 0.8063], ["O", 0.8162, 0.766, 0.6552], ["O", 0.882, 0.2659, 0.7966], ["O", 0.9249, 0.446, 0.5681], ["O", 0.5563, 0.3041, 0.2318], ["O", 0.347, 0.0903, 0.3637], ["Si", 0.9471, 0.2871, 0.7435], ["O", 0.2298, 0.0599, 0.4454], ["Ge", 0.1867, 0.0721, 0.5039], ["Si", 0.3925, 0.5036, 0.813], ["Si", 0.4982, 0.8148, 0.6771], ["O", 0.7956, 0.6354, 0.4081], ["Si", 0.75, 0.05, 0.7027], ["O", 0.9724, 0.095, 0.8335], ["O", 0.2393, 0.4185, 0.4314], ["Ge", 0.8392, 0.9677, 0.8744], ["Ge", 0.2198, 0.3858, 0.6421], ["O", 0.8262, 0.2135, 0.7031], ["O", 0.3337, 0.1514, 0.5377], ["Si", 0.0078, 0.5907, 0.5959], ["O", 0.9891, 0.4116, 0.3999], ["Ge", 0.2898, 0.8156, 0.599], ["O", 0.6059, 0.663, 0.4332], ["O", 0.9291, 0.1955, 0.4484], ["O", 0.2037, 0.6942, 0.7272], ["Ge", 0.1619, 0.4764, 0.3909], ["O", 0.6038, 0.5195, 0.6874], ["O", 0.14, 0.5891, 0.2878], ["O", 0.0381, 0.2118, 0.7409], ["O", 0.3992, 0.9337, 0.5563], ["Ge", 0.0414, 0.0876, 0.7797], ["O", 0.6072, 0.1373, 0.8001], ["Ge", 0.0326, 0.599, 0.7133], ["Ge", 0.7818, 0.5579, 0.8353], ["O", 0.6176, 0.6076, 0.585], ["O", 0.2339, 0.1305, 0.8931], ["Ge", 0.3064, 0.2196, 0.8399], ["Ge", 0.4412, 0.1032, 0.5656], ["O", 0.2229, 0.6495, 0.3976], ["Ge", 0.4582, 0.4716, 0.5718], ["O", 0.022, 0.4474, 0.7342], ["Ge", 0.2358, 0.0133, 0.3163], ["O", 0.4234, 0.1154, 0.6279], ["O", 0.9087, 0.1878, 0.5434], ["O", 0.4581, 0.4612, 0.7691], ["O", 0.5029, 0.1876, 0.441], ["O", 0.5983, 0.9767, 0.6808], ["O", 0.6952, 0.829, 0.911], ["Ge", 0.3798, 0.2377, 0.644], ["O", 0.9521, 0.691, 0.8285], ["Ge", 0.6853, 0.7515, 0.2691], ["O", 0.7838, 0.8906, 0.5808], ["O", 0.5418, 0.0566, 0.2334], ["Ge", 0.5192, 0.7457, 0.4615], ["O", 0.6688, 0.0222, 0.3127], ["O", 0.3605, 0.653, 0.4861], ["O", 0.1104, 0.053, 0.3234], ["Si", 0.7655, 0.8528, 0.5251], ["Ge", 0.656, 0.0014, 0.2495], ["Ge", 0.2764, 0.4748, 0.491], ["O", 0.2772, 0.5331, 0.7914], ["O", 0.1999, 0.4312, 0.336], ["O", 0.4082, 0.4484, 0.5108], ["O", 0.8765, 0.976, 0.4932], ["Ge", 0.9376, 0.9888, 0.3242], ["O", 0.6166, 0.3521, 0.7554], ["Ge", 0.7138, 0.6027, 0.4646], ["O", 0.3688, 0.7832, 0.6446], ["O", 0.7959, 0.3284, 0.468], ["O", 0.8395, 0.0087, 0.6686], ["O", 0.7813, 0.7234, 0.5089], ["O", 0.7407, 0.0037, 0.7588], ["Si", 0.5046, 0.1637, 0.2606], ["O", 0.3328, 0.4956, 0.5979], ["O", 0.1179, 0.1791, 0.5027], ["O", 0.6316, 0.677, 0.3281], ["Ge", 0.7108, 0.1864, 0.3304], ["O", 0.4522, 0.7406, 0.7286], ["O", 0.7324, 0.0397, 0.8635], ["H", 0.3594, 0.5833, 0.2267], ["H", 0.5358, 0.2997, 0.1979], ["H", 0.3633, 0.8933, 0.223], ["H", 0.636, 0.5378, 0.2443], ["H", 0.2422, 0.051, 0.8967], ["H", 0.8982, 0.3618, 0.8802], ["H", 0.0251, 0.3529, 0.8759], ["H", 0.0471, 0.0685, 0.9092]]}, "definitions": "The barrier for holes is the channel's valence edge less the insulator's, and that for electrons is the insulator's conduction edge less the channel's. By our own rule, the glass's valence edge passes over one filled level for every 20 anions, which in oxides usually puts it 0.2 to 0.7 eV under the highest, and with nitrogen can put it further. Its conduction edge passes over up to as many empty levels that are spread over fewer than ten atoms.", "run_times": ["r²SCAN and HSE06 on the channel in our DFT code, 2 runs (3 to 12 atoms): 24 to 45 s each on 16 vCPUs (AMD EPYC, Intel Xeon).", "melt, quench and vibrations of the glass with PET-MAD, 6 runs (111 atoms): 1,515 to 1,641 s each on 4 vCPUs (AMD EPYC).", "r²SCAN relaxation of the glass in our DFT code, 6 runs (111 atoms): 100 to 684 s each on 16 vCPUs (AMD EPYC).", "levels of the glass in our DFT code, once with HSE06 and twice with dielectric-dependent PBE0, 6 runs (111 atoms): 326 to 715 s each on 16 vCPUs (AMD EPYC, Intel Xeon).", "melt and quench of the film with PET-MAD, 16 runs (150 atoms): 1,009 to 2,237 s each on 4 vCPUs (AMD EPYC, Intel Xeon).", "relaxation of the sheet on the film with PET-MAD and D3, 16 runs (186 atoms): 239 to 808 s each on 4 vCPUs (AMD EPYC, Intel Xeon).", "r²SCAN+rVV10 relaxation of the stack in our DFT code, 16 runs (186 atoms): 89 to 171 s each on 16 vCPUs (AMD EPYC, Intel Xeon)."]}